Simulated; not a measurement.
{"formula": "Zr2Pd3Au2", "space_group": "C2/m", "property": "plasma frequency and Fermi velocity", "method": {"name": "r²SCAN", "program": "The DFT code and BoltzTraP2 26.3.1", "known_error": "In our tests on 28 metals, its plasma frequencies missed the measured ones by 13% in the median and were mostly too high, most of all in the magnets Fe and FeSn, at 1.7 and 2.6 times the measured."}, "notes": ["BoltzTraP2 interpolated the bands from 1242 irreducible k-points. The sums over the Fermi surface are at 300 K, without spin–orbit coupling. The plasma frequency is Drude's, unscreened. All electrons are taken to have one mean free path λ, which isn't calculated. Correlations that make electrons heavier are left out."], "values": {"plasma_frequency_eV": 3.4, "rms_fermi_velocity_1e5_m_per_s": 4.53, "resistivity_times_mean_free_path_1e-16_ohm_m2": 20.7, "lowest_plasma_frequency_eV": 2.71, "highest_plasma_frequency_eV": 3.79, "resistivity_times_mean_free_path_along_best_axis_1e-16_ohm_m2": 16.7, "resistivity_times_mean_free_path_along_worst_axis_1e-16_ohm_m2": 29.6}, "structure": {"cell": {"a": 9.261, "b": 3.914, "c": 6.659, "beta": 95.93}, "sites": [["Zr", "4i", 0.419, 0, 0.2596], ["Pd", "2a", 0, 0, 0], ["Pd", "4i", 0.2893, 0, 0.8622], ["Au", "4i", 0.1384, 0, 0.4252]], "relaxed_in": "r²SCAN", "starting_structure": "a calculated one from the Alexandria database"}, "ground_state": {"method": "r²SCAN", "program": "dft", "energy_above_hull_meV_per_atom": 18, "magnetic_order": "none"}, "notes_on_the_results": {"notes": ["The plasma frequency is 3.79 eV along b, 3.59 at 6° from the normal to the ab plane and 2.71 at 6° from a, with a root mean square of 3.40. On their own k-mesh, these sums have 0.37 states per eV and atom at the Fermi level.", "The resistivity times λ is 16.7 × 10⁻¹⁶ Ω m² along b, 19.6 at 8° from the normal to the ab plane and 29.6 at 8° from a, with a harmonic mean of 20.7."]}, "run_times": {"this_property": ["r²SCAN single point with band energies, 5 runs (7 atoms, 400 k-points): from 8 s (bands at 162 k-points) to 19 s (bands at 1,242 k-points) on 16 vCPUs (AMD EPYC), summing to 63 s.", "BoltzTraP2, band interpolation and Boltzmann transport, 3 runs (7 atoms, 4 bands): from 3 s (513 irreducible k-points) to 9 s (1,242 irreducible k-points) on 4 vCPUs (AMD EPYC), summing to 17 s.", "Together these used 18 vCPU-minutes."]}}